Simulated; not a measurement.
{"formula": "InAs", "space_group": "F-43m", "property": "a dopant's or impurity's charge states, levels and formation energy", "of": {"defect": "interstitial Ag"}, "series": ["Guests between the atoms in InAs (F-43m)", "Ag between the atoms in different crystals"], "results": {"r²SCAN+rVV10": {"method": {"name": "r²SCAN+rVV10 supercell at one k-point, searched from several starting structures in PBEsol, corrected for its size, and set against HSE06's band edges, with the energies of the states that are stable or nearly so from a larger supercell of 128 atoms at four k-points", "program": "VASP 6.6.1 for the supercells and the alignment of the band edges, and our DFT code for the host's permittivities, gap in HSE06 and competing phases, with our own scripts for the search, the relaxations and the size correction", "known_error": "As it's run here, against 10 measured levels of interstitials (all in Si or Ge), this method was 0.08 eV off on average, or 7% of the gap (18% at worst), where guessing mid-gap is 27% off. Any that it didn't find in the gap (2) count as at its edge. That passed our mark. As it's run here, against 33 measured levels of 4d and 5d metals on a site (21 in Si or Ge), this method was 0.18 eV off on average, or 14% of the gap (35% at worst), and mostly too high, where guessing mid-gap is 26% off. Any that it didn't find in the gap (5) count as at its edge. That passed our mark. For impurities of all sorts it missed our pass mark in Ge, since it lacked over a fifth of the levels and it often mistook the change from one guest to another: 29 levels were 24% of the gap off on average, and mostly too high. The tests of the method as it's run here weren't blind: the calculation, and our rules for which values count, were refined after results on those cases had been seen, though nothing was fitted to them. Formation energies were checked only for 8 interstitial 3d metals in Si, and were 0.43 eV (16%) from measured ones on average, and mostly too low.", "formation_energies": "They are VASP's, all lowered by 0.04 eV, which is our DFT code's difference from it on single points at a charge of +1, each with its own elements. That is because VASP's PAW files here are lighter."}, "values": {"host_band_gap_in_HSE06_eV": 0.43, "stable_charges": [1, 0], "transition_levels": [{"charges": "+1/0", "rests_on": "a hydrogen-like model with r²SCAN's band mass", "above_valence_band_eV": 0.42, "below_conduction_band_eV": 0.0, "kind": "shallow donor"}], "formation_energy_with_fermi_level_at_valence_band_top_eV": {"+1": 0.64, "0": 1.06}, "formation_energy_with_fermi_level_in_mid_gap_eV": 0.85, "growth_for_these_energies": {"favours_the_defect": "most", "chemical_potentials_from_elements_at_0_K_eV": {"Ag": 0.0}, "in_equilibrium_with": ["elemental Ag"]}}, "bader_charges": {"method": "Bader's partition of r²SCAN+rVV10's density in our DFT code, on VASP's structures and spins, in units of e. They are usually much smaller than formal charges.", "by_the_cell's_charge": {"+1": {"guest": 0.12, "nearest_neighbours": [{"element": "In", "count": 6, "mean_charge": 0.84, "in_the_perfect_crystal": 0.84}, {"element": "As", "count": 4, "mean_charge": -0.83, "in_the_perfect_crystal": -0.84}]}}}, "second_code": {"method": "Our DFT code repeated the stable states in r²SCAN+rVV10 as single points on VASP's structures and spins, with its own PAW files and its own energies of the elements. It then searched each for a lower electronic state, with the spin free and the atoms held. The structures, the band edges, any change in a larger supercell and any hydrogen-like estimate are taken from the first calculation, so those aren't checked.", "formation_energy_from_the_elements_in_mid_gap": {"VASP_eV": 0.89, "dft_eV": 0.85, "difference_as_percent": -4.3}, "search_by_charge": {"+1": "It found no state more than 0.05 eV lower."}}}, "HSE06": {"method": {"name": "HSE06 supercell at one k-point, with the atoms relaxed from where r²SCAN+rVV10 left them after a search in PBEsol, and corrected for its size, with r²SCAN+rVV10's changes of energy in a larger supercell of 128 atoms at four k-points", "program": "Our DFT code, after the semilocal runs in VASP 6.6.1, with our own scripts for the search, the relaxations and the size correction", "known_error": "As it's run here, against 9 measured levels of interstitials (all in Si or Ge), this method was 0.13 eV off on average, or 12% of the gap (28% at worst), where guessing mid-gap is 26% off. Any that it didn't find in the gap (2) count as at its edge. That missed our pass mark, since it lacked over a fifth of the levels. It gave no value for 1 more. As it's run here, against 33 measured levels of 4d and 5d metals on a site (21 in Si or Ge), this method was 0.12 eV off on average, or 10% of the gap (32% at worst), and mostly too high, where guessing mid-gap is 26% off. Any that it didn't find in the gap (6) count as at its edge. That passed our mark. For impurities of all sorts it missed our pass mark in Ge, since it lacked over a fifth of the levels and it often mistook the change from one guest to another: 30 levels were 24% of the gap off on average, and mostly too high. The tests of the method as it's run here weren't blind: the calculation, and our rules for which values count, were refined after results on those cases had been seen, though nothing was fitted to them."}, "values": {"host_band_gap_eV": 0.43, "stable_charges": [1, 0], "transition_levels": [{"charges": "+1/0", "rests_on": "a hydrogen-like model with r²SCAN's band mass", "above_valence_band_eV": 0.43, "below_conduction_band_eV": 0.0, "kind": "shallow donor"}]}}, "DD-RSH-CAM": {"method": {"name": "DD-RSH-CAM supercell at one k-point, with the atoms relaxed from where r²SCAN+rVV10 left them after a search in PBEsol, and corrected for its size, with r²SCAN+rVV10's changes of energy in a larger supercell of 128 atoms at four k-points", "program": "Our DFT code, after the semilocal runs in VASP 6.6.1, with our own scripts for the search, the relaxations and the size correction", "known_error": "As it's run here, against 9 measured levels of interstitials (all in Si or Ge), this method was 0.23 eV off on average, or 20% of the gap (54% at worst), and mostly too high, where guessing mid-gap is 26% off. Any that it didn't find in the gap (2) count as at its edge. That missed our pass mark, since it lacked over a fifth of the levels. It gave no value for 1 more. As it's run here, against 31 measured levels of 4d and 5d metals on a site (21 in Si or Ge), this method was 0.17 eV off on average, or 13% of the gap (32% at worst), and mostly too high, where guessing mid-gap is 25% off. Any that it didn't find in the gap (6) count as at its edge. That passed our mark. It gave no value for 2 more. For impurities of all sorts it missed our pass mark in Ge, since it lacked over a fifth of the levels and it often mistook the change from one guest to another: 30 levels were 23% of the gap off on average, and mostly too high. The tests of the method as it's run here weren't blind: the calculation, and our rules for which values count, were refined after results on those cases had been seen, though nothing was fitted to them."}, "values": {"host_band_gap_eV": 0.53, "stable_charges": [1, 0], "transition_levels": [{"charges": "+1/0", "rests_on": "a hydrogen-like model with r²SCAN's band mass", "above_valence_band_eV": 0.53, "below_conduction_band_eV": 0.0, "kind": "shallow donor"}]}}}, "agreement": "The functionals r²SCAN+rVV10, HSE06 and DD-RSH-CAM agree that this defect can turn positive (a donor level), and that it is stable at a charge of +1 and 0. A level counts here however deep it is, and needn't dope the crystal. The one level that can be compared is (+1/0): r²SCAN+rVV10, HSE06 and DD-RSH-CAM make it shallow by the same hydrogen-like model, and differ by 2% of the gap. These results aren't independent: the hybrids start from r²SCAN+rVV10's structures and spins, or from each other's, and try no other charge, and r²SCAN+rVV10 takes HSE06's band edges.", "formation_energy_from_the_elements_in_mid_gap": {"about": "The guest comes from its element at 0 K, and any atom that it replaces returns to its own, so no compound limits their chemical potentials. The Fermi level is in the middle of HSE06's gap, and each method has its own lowest charge there. The elements have r²SCAN's structures and magnetic orders in each method, but for weak moments and moves worth under 0.05 eV, and any change that r²SCAN found in a larger supercell is added in each. Unless it's noted otherwise, the r²SCAN and rev-vdW-DF2 values are VASP's, shifted by our DFT code's difference from it on single points in r²SCAN. The HSE06 value comes from the same code and supercells as its levels, with no dispersion forces. The rev-vdW-DF2 value comes from single points in VASP on r²SCAN's structures and spins, at each charge within 0.5 eV of the lowest in r²SCAN. HSE06's and rev-vdW-DF2's formation energies haven't been checked against measurements.", "r²SCAN+rVV10": {"program": "VASP, shifted towards our DFT code", "charge": 1, "energy_eV": 0.85}, "HSE06": {"program": "our DFT code", "charge": 1, "energy_eV": 0.76, "by_charge_with_fermi_level_at_valence_band_top_eV": {"+1": 0.55}}, "rev-vdW-DF2": {"program": "VASP, shifted towards our DFT code", "charge": 1, "energy_eV": 0.86}, "agreement": {"on_the_sign": "they agree", "spread_eV": 0.1, "spread_as_percent_of_the_mean_size": 12}}, "explaining_quantities": {"about": "These are for the first supercell, and the charges that came out stable, except those whose energy is only an estimate. Each functional relaxes from the last one's structure, and stops once it's predicted to gain under 8 meV more (16 in r²SCAN, after its first step), so distances may be a few hundredths of an Å off its own minimum, or still the last one's. One k-point can split bonds that should be equal, by as much as 6% for a soft centre in a narrow gap, and so a splitting of that size doesn't show a real distortion. A guest's move off its site may be false too. Orbitals are Kohn–Sham ones at the supercell's one k-point, which misses the band edges, and count from that functional's own valence-band top with no correction for the cell's charge, so they aren't transition levels. The nearest atoms needn't all be bonded.", "host_band_edges_on_r²SCAN+rVV10's_structure_with_the_mean_potentials_aligned": {"r²SCAN+rVV10": {"valence_band_top_eV": 0.0, "conduction_band_bottom_eV": 0.13}, "HSE06": {"valence_band_top_eV": -0.16, "conduction_band_bottom_eV": 0.26}}, "host_static_permittivity_in_HSE06_principal_values": [14.7, 14.7, 14.7], "r²SCAN+rVV10": {"moments_and_shares": "within VASP's atomic spheres", "by_charge": {"+1": {"no_atom_moved_in_this_functional": true, "nearest_atoms_Å": {"As": [2.69, 2.69, 2.7, 2.7], "In": [3.06, 3.08, 3.08, 3.11, 3.12, 3.14]}, "largest_move_of_a_host_atom_Å": 0.11, "the_cell's_moment_μB": 0, "highest_filled_orbital": {"eV": -0.08, "percent_on_the_guest": 2}, "lowest_empty_orbital": {"eV": 1.44, "percent_on_the_guest": 8}}}}, "HSE06": {"moments_and_shares": "Hirshfeld's and Voronoi's, in our DFT code", "by_charge": {"+1": {"nearest_atoms_Å": {"As": [2.69, 2.69, 2.7, 2.71], "In": [3.07, 3.09, 3.09, 3.12, 3.12, 3.15]}, "largest_move_of_a_host_atom_Å": 0.1, "the_cell's_moment_μB": 0, "highest_filled_orbital": {"eV": -0.14, "percent_on_the_guest": 1}, "lowest_empty_orbital": {"eV": 1.85, "percent_on_the_guest": 7}}}}, "DD-RSH-CAM": {"moments_and_shares": "Hirshfeld's and Voronoi's, in our DFT code", "by_charge": {"+1": {"nearest_atoms_Å": {"As": [2.7, 2.7, 2.7, 2.72], "In": [3.08, 3.1, 3.1, 3.12, 3.12, 3.15]}, "largest_move_of_a_host_atom_Å": 0.1, "the_cell's_moment_μB": 0, "highest_filled_orbital": {"eV": -0.14, "percent_on_the_guest": 1}, "lowest_empty_orbital": {"eV": 1.92, "percent_on_the_guest": 8}}}}}, "structure": {"host": {"relaxed_in": "r²SCAN+rVV10", "relaxed_by": "our DFT code", "cell": {"a": 6.082}, "sites": [["In", "4a", 0, 0, 0], ["As", "4c", 0.25, 0.25, 0.25]], "starting_structure": "a measured one from the Crystallography Open Database"}, "defect_in_r²SCAN+rVV10": {"supercell_vectors_Å": [[9.123, 0.0, -9.123], [0.0, 9.123, -9.123], [9.123, 9.123, 0.0]], "the_16_nearest_atoms_from_the_guest_by_charge_Å": {"+1": [["As", -1.58, -1.53, -1.55], ["As", 1.55, -1.53, 1.58], ["As", 1.54, 1.59, -1.54], ["As", -1.55, 1.58, 1.55], ["In", -0.01, -3.06, 0.01], ["In", -0.02, 0.04, -3.08], ["In", 3.08, 0.03, 0.02], ["In", -3.11, 0.03, 0.01], ["In", -0.01, 0.03, 3.12], ["In", -0.01, 3.14, 0.01], ["As", 1.52, -4.54, -1.52], ["As", 4.55, -1.5, -1.52], ["As", 1.51, -1.5, -4.55], ["As", -1.54, -4.54, 1.54], ["As", 4.55, 1.56, 1.55], ["As", -1.55, 1.56, -4.56]]}}}, "notes": {"on all the methods": ["Charges from +3 to −1 were calculated, in a supercell of 54 atoms whose images lie 12.9 Å apart. There, at one mean-value k-point, away from Γ, VASP relaxed 27 defect structures with PBEsol, and then, with r²SCAN+rVV10, the best at each charge that the defect held. A relaxation stops, often at its first step in the second functional, once it is predicted to gain under 4 meV more in the first or 8 meV in the second (16 after its first step), and that gain is counted. One that runs out of steps may have up to 50 meV left. The size correction (after Kumagai and Oba) uses a static permittivity of 14.7, from our DFT code's perturbation theory with HSE06. Of the structures in PBEsol, 12 began from random places, at a charge of +1. Where PBEsol left other forms near the best there, the lowest few were relaxed in r²SCAN+rVV10 too. Last, two in PBEsol began from the best structure of a nearby charge. That stage found no clearly lower state that is counted.", "Only its likeliest places and some random ones were calculated, so a lower one may have been missed.", "A guest that takes a host atom's site, and leaves that atom between the others, can count as this defect too, but the search often misses such forms. The values aren't compared with those of the two as separate defects, which may cost less.", "With so narrow a gap in r²SCAN the bands are far from parabolic, so the band mass is rough, and so is a shallow level's depth.", "Only the nearest neighbours are listed, so longer bonds may be left out.", "Every value leaves out spin–orbit coupling, which in r²SCAN+rVV10 narrows the host's gap by 0.11 eV (80%).", "The host was relaxed with its symmetry kept. On a coarser k-mesh that both codes took, VASP's gap with the supercell's PAW files differs from our DFT code's in HSE06 by −0.006 eV (−1.5%), and in DD-RSH-CAM by −0.042 eV (−7.8%). The conduction-band bottom is set by our DFT code's gap, so depths below it from VASP's cells would change by as much against VASP's own.", "DD-RSH-CAM's share of exact exchange comes from the electronic permittivity in HSE06, since r²SCAN nearly closes the gap, and wasn't made self-consistent. Fitted to the screening in the random-phase approximation on r²SCAN's bands, its inverse range is 1.17 Å⁻¹.", "Spin–orbit coupling closes the host's gap in r²SCAN, or nearly does, and may invert its bands, so that gap's change may understate how far the edges move.", "The search can still miss a lower structure. In 91 settled defects of a random sample, twelve further random starting structures at each charge that they held lowered the least energy at some Fermi level by over 0.1 eV in 11, in r²SCAN's first supercell. The median of those falls was 0.4 eV (17% of the gap), and the largest 1.9 eV. Counting unstable charges too, 27 of 424 states fell by over 0.1 eV. This record's values include no such further random structures.", "To scale any error here, 0.1 eV is 23% of this crystal's gap in HSE06. The tests and other runs of ours that the methods' notes cite mostly used earlier builds of the programs."], "on r²SCAN+rVV10": ["Aligned by the mean electrostatic potential, HSE06's valence-band top lies 0.16 eV below r²SCAN+rVV10's, and its conduction-band bottom 0.14 eV above r²SCAN+rVV10's, whose gap is 0.13 eV with the supercell's settings. Unless it is said below, a deep level stays put while those edges move, so its depth changes by that edge's shift.", "With r²SCAN+rVV10, VASP also relaxed the states that are stable or nearly so in a larger supercell, of 128 atoms whose images lie 17.2 Å apart, and corrected them likewise. That changed their energies by −0.01 eV at +1. In that cell they and the perfect crystal were last relaxed with four k-points in place of one, which by itself changed their energies by up to 0.01 eV. The results include those changes, while the structures are the first cell's. Any other charge takes the change of the nearest one that was repeated. Counting from the valence-band top, the first cell alone gave (+1/0) shallow, under 0.01 eV from the conduction-band bottom by a hydrogen-like model.", "The level (+1/0) is shallow: no deeper state of its electron was found by a search that began in PBEsol, and a hydrogen-like model with a calculated band mass of 0.046 free-electron masses binds it by under 0.01 eV.", "At a charge of +1, it has 4 As at 2.70 Å and 6 In at 3.06 to 3.14 Å.", "Where Ag has a partly filled d or f shell, its levels are less sure, since r²SCAN misplaces such a shell.", "With the Fermi level at the valence-band top, the formation energy is 4.32 eV at a charge of −1. By these runs that charge is never stable, and in a larger cell the defect may not keep it.", "The chemical potentials rest on energies at 0 K in r²SCAN+rVV10, by our DFT code, of the elements, the host and any competing phases, each relaxed within its symmetry and searched for lower magnetic states in small cells. Those phases were picked from lists of known and predicted crystals by earlier calculations and learned potentials' estimates, so one may have been missed. Unmeasured cells that seem to be only the host with a little of the guest weren't counted."], "on HSE06": ["Our DFT code then relaxed the perfect cell and four of the defect's structures in HSE06, on the same lattice but without dispersion forces. The perfect cell's atoms hardly moved. The valence-band top is the perfect cell's highest level, moved by HSE06's step from its k-point to the true top, and the gap of 0.4 eV is HSE06's by our DFT code.", "At each structure's end our DFT code searched for a lower electronic state, with the net spin free. The atoms were held in that search, so it can miss a state that is lower only once they have moved. For the states that count it found none more than 0.03 eV lower.", "With r²SCAN+rVV10, VASP also relaxed the states that are stable or nearly so in a larger supercell, of 128 atoms whose images lie 17.2 Å apart, and corrected them likewise. That changed their energies by −0.01 eV at +1. In that cell they and the perfect crystal were last relaxed with four k-points in place of one, which by itself changed their energies by up to 0.01 eV. HSE06 wasn't run in that cell, and its energies at those charges are given the same changes. Any other charge takes the change of the nearest one that was repeated.", "As the Fermi level rises through the gap, the defect's charge goes from +1 to 0. (+1/0) is shallow: no deeper state of its electron was found, and a hydrogen-like model with a calculated band mass of 0.046 free-electron masses binds it by under 0.01 eV. No negative state was found to be stable in the gap.", "Counting from the valence-band top, the study from r²SCAN+rVV10's energies, in the same gap, has (+1/0) shallow, under 0.01 eV from the conduction-band bottom by a hydrogen-like model.", "At a charge of +1, it has 4 As at 2.70 Å and 6 In at 3.07 to 3.15 Å.", "The defect's own relaxation in HSE06 gained 0.01 eV at +1, 0.01 eV at 0 and 0.01 eV at −1.", "Where Ag has a partly filled d or f shell, its levels are less sure, since its starting structures and spins come from semilocal functionals, and a hybrid too can misplace such a shell.", "These further numbers aren't settled. Another state at a charge of 0 isn't counted, since some of the charge is in a band. If it is counted, then by HSE06's own states, at +1, 0 and −1, (+1/0) lies 1.19 eV inside the conduction band. The energy of so spread an electron depends on the cell. At its one k-point, the perfect crystal's lowest empty level lies 1.51 eV above the conduction-band bottom, and the electron gains up to 0.09 eV by exchange with itself.", "A shallow level's depth isn't the hybrid's own, since the model takes the mass and permittivity that the study in r²SCAN used."], "on DD-RSH-CAM": ["Our DFT code then relaxed the perfect cell and four of the defect's structures in DD-RSH-CAM, on the same lattice but without dispersion forces. The perfect cell's atoms hardly moved. The valence-band top is the perfect cell's highest level, moved by DD-RSH-CAM's step from its k-point to the true top, and the gap of 0.5 eV is DD-RSH-CAM's by our DFT code. DD-RSH-CAM's share of exact exchange falls from 100% at short range to 8% at long range, which is the inverse of the crystal's electronic permittivity, and is half way between at 0.4 Å.", "At each structure's end our DFT code searched for a lower electronic state, with the net spin free. The atoms were held in that search, so it can miss a state that is lower only once they have moved. For the states that count it found none more than 0.03 eV lower.", "With r²SCAN+rVV10, VASP also relaxed the states that are stable or nearly so in a larger supercell, of 128 atoms whose images lie 17.2 Å apart, and corrected them likewise. That changed their energies by −0.01 eV at +1. In that cell they and the perfect crystal were last relaxed with four k-points in place of one, which by itself changed their energies by up to 0.01 eV. DD-RSH-CAM wasn't run in that cell, and its energies at those charges are given the same changes. Any other charge takes the change of the nearest one that was repeated.", "As the Fermi level rises through the gap, the defect's charge goes from +1 to 0. (+1/0) is shallow: no deeper state of its electron was found, and a hydrogen-like model with a calculated band mass of 0.046 free-electron masses binds it by under 0.01 eV. No negative state was found to be stable in the gap.", "Counting from the valence-band top, the study from r²SCAN+rVV10's energies, in HSE06's gap of 0.4 eV, has (+1/0) shallow, under 0.01 eV from the conduction-band bottom by a hydrogen-like model.", "At a charge of +1, it has 4 As at 2.70 Å and 6 In at 3.08 to 3.15 Å.", "The defect's own relaxation in DD-RSH-CAM gained 0.01 eV at +1, 0.01 eV at 0 and 0.01 eV at −1.", "Where Ag has a partly filled d or f shell, its levels are less sure, since its starting structures and spins come from semilocal functionals, and a hybrid too can misplace such a shell.", "These further numbers aren't settled. Another state at a charge of 0 isn't counted, since some of the charge is in a band. If it is counted, then by DD-RSH-CAM's own states, at +1, 0 and −1, (+1/0) lies 1.12 eV inside the conduction band. The energy of so spread an electron depends on the cell. At its one k-point, the perfect crystal's lowest empty level lies 1.49 eV above the conduction-band bottom, and the electron gains up to 0.14 eV by exchange with itself.", "A shallow level's depth isn't the hybrid's own, since the model takes the mass and permittivity that the study in r²SCAN used."]}, "run_times": ["HSE06 single point, with a search for lower states, in our DFT code (54 atoms): 222 s on 8 vCPUs (AMD EPYC).", "HSE06 relaxation, with a search for lower states, in our DFT code (54 atoms): 117 s on 8 vCPUs (AMD EPYC).", "HSE06 band edges of the host in our DFT code (2 atoms): 5 s on 16 vCPUs (AMD EPYC).", "HSE06 relaxation, with a search for lower states, in our DFT code, 4 runs (55 atoms): 16 to 22 s each on one H200.", "DD-RSH-CAM single point, with a search for lower states, in our DFT code (54 atoms): 244 s on 8 vCPUs (AMD EPYC).", "DD-RSH-CAM relaxation, with a search for lower states, in our DFT code (54 atoms): 112 s on 8 vCPUs (AMD EPYC).", "DD-RSH-CAM band edges of the host in our DFT code (2 atoms): 6 s on 16 vCPUs (AMD EPYC).", "DD-RSH-CAM relaxation, with a search for lower states, in our DFT code, 4 runs (55 atoms): 24 to 34 s each on one H200.", "HSE06 single point of a reference in our DFT code (1 atoms): 9 s on 8 vCPUs (AMD EPYC).", "r²SCAN+rVV10 single point, with a search for lower states, in our DFT code, 2 runs (54 to 55 atoms): 94 to 102 s each on 8 vCPUs (Intel Xeon).", "r²SCAN+rVV10 single point of a reference in our DFT code (1 atoms): 4 s on 8 vCPUs (AMD EPYC)."]}